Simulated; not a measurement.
{"formula": "Hf2CoIrAs2", "space_group": "Pm", "property": "orbital make-up of the electronic states", "method": {"name": "r²SCAN, with Löwdin's projections of the states", "program": "our DFT code", "known_error": "In our tests on 61 crystals, our DFT code and VASP agreed within 0.05 eV on a centre and 1 point on a share nine times in ten, but another choice of orbitals often changes a share by 10 to 60% of itself, and typically moves a centre by 0.1 eV, or by 0.3 for an early metal's d and 0.7 for a metal's p."}, "notes": ["Our DFT code projects the states on free atoms' orbitals, made orthogonal by Löwdin's method, and our own script averages over energy, so counts and shares are approximate.", "A shell's centre is the mean energy of the middle 80% of its filled states, over all its element's atoms, and its marks are the means around their 10% and 90% points. Its count includes its share of the bonds, so a formally empty shell has one too.", "Energies are from the valence-band top, and states are counted down to −12 eV, or −17 for Hf 5d, As 4s and As 4p. A shell may have gaps between its marks, so its centre is a mean and needn't be a level. Weight in a distant band can pull a mark far out, and the centre too.", "The shares of the highest filled and the lowest empty state are means over any states that are degenerate with them. Those within 0.3 eV can differ, since a flatter band nearby can outweigh that state.", "The rest of the states lies in shells that aren't named, such as most elements' outer s, or in no orbital, as between the atoms. At the lowest empty state it is so large that the named shells are a poor description. Most metals' empty p shells aren't projected on, so their neighbours' counts and shares take in part of that weight.", "These states are calculated without spin–orbit coupling, which would split Hf 5d and Ir 5d.", "The remaining notes are on the crystal's structure and ground state.", "r²SCAN puts the magnetic metals Cr, Fe and Co too low in energy beside many of their compounds, so one that has been made can seem unstable, most of all where that element is among its competing phases."], "values": {"filled_shells": {"Hf 5d": {"electrons_per_atom": 3.0, "centre_eV": -2.66, "lower_mark_eV": -7.4, "upper_mark_eV": -0.6}, "Co 3d": {"electrons_per_atom": 8.0, "centre_eV": -1.55, "lower_mark_eV": -3.2, "upper_mark_eV": -0.7}, "Ir 5d": {"electrons_per_atom": 8.0, "centre_eV": -3.09, "lower_mark_eV": -5.1, "upper_mark_eV": -1.4}, "As 4s": {"electrons_per_atom": 1.5, "centre_eV": -11.91, "lower_mark_eV": -12.5, "upper_mark_eV": -8.3}, "As 4p": {"electrons_per_atom": 3.7, "centre_eV": -4.12, "lower_mark_eV": -6.1, "upper_mark_eV": -1.0}}, "shares_within_0.3_eV_of_the_valence_band_top_percent": {"Hf 5d": 55, "As 4p": 16, "Co 3d": 14, "Ir 5d": 9, "the rest": 6}, "shares_within_0.3_eV_of_the_conduction_band_bottom_percent": {"As 4s": 38, "Hf 5d": 12, "Co 3d": 6, "As 4p": 2, "Ir 5d": 2, "the rest": 39}, "shares_of_the_highest_filled_state_percent": {"Hf 5d": 67, "As 4p": 14, "Ir 5d": 7, "Co 3d": 7, "the rest": 6}, "shares_of_the_lowest_empty_state_percent": {"As 4s": 49, "As 4p": 2, "Co 3d": 1, "the rest": 48}}, "structure": {"cell": {"a": 7.292, "b": 4.192, "c": 13.926, "beta": 99.71}, "sites": [["Hf", "1a", 0, 0, 0], ["Hf", "1a", 0.2391, 0, 0.7502], ["Hf", "1a", 0.4879, 0, 0.5032], ["Hf", "1a", 0.7456, 0, 0.2417], ["Hf", "1b", 0.0082, 0.5, 0.5055], ["Hf", "1b", 0.2441, 0.5, 0.2411], ["Hf", "1b", 0.5025, 0.5, 0.0054], ["Hf", "1b", 0.7632, 0.5, 0.7581], ["Co", "1a", 0.1844, 0, 0.5662], ["Co", "1a", 0.6881, 0, 0.0602], ["Co", "1a", 0.9401, 0, 0.8173], ["Co", "1b", 0.1851, 0.5, 0.0591], ["Ir", "1a", 0.4334, 0, 0.3102], ["Ir", "1b", 0.4379, 0.5, 0.8155], ["Ir", "1b", 0.6874, 0.5, 0.567], ["Ir", "1b", 0.9355, 0.5, 0.3119], ["As", "1a", 0.1236, 0, 0.3817], ["As", "1a", 0.3703, 0, 0.1172], ["As", "1a", 0.6363, 0, 0.8803], ["As", "1a", 0.8835, 0, 0.6319], ["As", "1b", 0.1197, 0.5, 0.8795], ["As", "1b", 0.3646, 0.5, 0.626], ["As", "1b", 0.6229, 0.5, 0.3765], ["As", "1b", 0.873, 0.5, 0.1177]], "relaxed_in": "r²SCAN", "starting_structure": "a calculated one from the Open Quantum Materials Database"}, "ground_state": {"method": "r²SCAN", "program": "our DFT code", "energy_above_hull_meV_per_atom": 26, "magnetic_order": "none"}, "notes_on_the_results": {"notes": ["The remaining notes are on the crystal's structure and ground state.", "At its size, the gap in r²SCAN is typically 20 to 40% too narrow, by our tests, and can be under half the real one."]}, "run_times": {"this_property": ["Our DFT code, r²SCAN single point with density of states (24 atoms, 84 k-points, 416-point k-mesh for the density of states): 6.7 min on 16 vCPUs (Intel Xeon)."]}}